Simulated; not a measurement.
{"formula": "BaGdAgSe3", "space_group": "Cmcm", "property": "band gap", "method": {"name": "HSE06, without phonons or spin–orbit coupling", "program": "dft", "known_error": "In our tests on 80 compounds of Cu or Ag, HSE06 missed the measured gap by 0.35 eV on average, and was usually too narrow."}, "notes": ["Whether the gap is direct is judged in the zone of the magnetic cell, which is twice as large as the crystal's primitive cell and folds its bands.", "HSE06 with spin–orbit coupling isn't set up here for magnets.", "The remaining notes are on the crystal's structure and ground state.", "r²SCAN+rVV10 can choose the wrong magnetic order, or give one to a crystal that really has none."], "values": {"band_gap_eV": 2.08, "gap_type": "indirect", "least_direct_gap_eV": 2.38, "band_gap_with_spin_orbit_eV": null}, "structure": {"cell": {"a": 4.273, "b": 14.118, "c": 10.734}, "sites": [["Ag", "4c", 0, 0.4691, 0.25], ["Ba", "4c", 0, 0.7501, 0.25], ["Gd", "4a", 0, 0, 0], ["Se", "4c", 0, 0.0793, 0.25], ["Se", "8f", 0, 0.3623, 0.0514]], "relaxed_in": "r²SCAN+rVV10", "starting_structure": "a calculated one, made by putting other elements into a structure from the Materials Project or the Crystallography Open Database and relaxing it with the learned potential PET-OMat"}, "ground_state": {"method": "r²SCAN+rVV10", "program": "dft", "energy_above_hull_meV_per_atom": 0, "band_gap_eV": 1.66, "magnetic_order": "antiferromagnetic"}, "run_times": {"this_property": ["HSE06 single point with band energies (24 atoms, 12 k-points, bands at 5 k-points, spin-polarised): 85 s on 32 vCPUs (Intel Xeon).", "PBEsol+U single point (24 atoms, 4 k-points, spin-polarised): 33 s on 4 vCPUs (Intel Xeon).", "HSE06 single point (24 atoms, 12 k-points, spin-polarised): 56 s on 32 vCPUs (AMD EPYC).", "Together these used 77 vCPU-minutes."]}}